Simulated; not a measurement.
{"formula": "SrCu2O3", "space_group": "Cmmm", "property": "core-level shift in X-ray photoemission", "of": {"line": "O 1s", "reference": "IrO₂, in space group 136"}, "method": {"name": "r²SCAN without spin–orbit coupling, with a core electron taken out of one atom in a supercell of 96 atoms, and the valence electrons relaxed (ΔSCF). Our own script subtracts the reference crystal's result", "program": "VASP 6.6.1, with our DFT code and pydefect 0.10.1 for a charged supercell's images", "known_error": "Our only tests on magnets were ten lines of Fe, Co, Ni, NiO, Co₃Sn₂S₂, CuBi₂O₄ and VN (to which r²SCAN gives moments), of which divalent Cu's lay 1.5 eV below the measured one, and the others from 0.7 below to 0.4 above, while in ionic oxides without moments most lines were about 1 eV too high."}, "notes": ["The spins were started in the crystal's antiferromagnetic order. The reference, IrO₂, is calculated with no moments allowed, so any shift includes what the moments themselves do.", "The hole leaves the supercell charged. The screening part includes a correction of +0.28 eV for its periodic images, with the electrons' permittivity of 3.6 to 11.8 that our DFT code gives in PBEsol+U.", "Counted from the valence band's top, as the known error's measurements of such crystals are too, a shift tells as much of that top as of the atom's charge. Counted from the Fermi level, as most spectra are, the line would lie higher by up to that top's real distance from the conduction band. The top is r²SCAN's, whose error differs between kinds of state, so a small shift between two crystals with unlike tops may be the functional's.", "The sites of O are numbered as the structure lists them, and a value without a site is the mean over its atoms.", "A positive shift is a higher binding energy than the reference's. The initial-state part is from the level's depth in the ground state, and the screening part is positive where the hole is screened less well than in the reference. Satellites, vibrations and surfaces are left out.", "The level's depth is from the crystal's own cell, and the screening part from two runs of the supercell with the same settings, with the hole and without. There the hole's atom is a species of its own, and the others may have softer PAW files.", "The reference was calculated at its measured structure.", "The remaining notes are on the crystal's structure and ground state.", "The measured crystal that matches it was made under high pressure, and may be only metastable at normal pressure.", "r²SCAN can choose the wrong magnetic order, or give one to a crystal that really has none."], "caution": "The crystal's structure or ground state is in some doubt; see the notes after the results.", "structure": {"cell": {"a": 3.92, "b": 11.526, "c": 3.504}, "sites": [["Sr", "2a", 0, 0, 0], ["Cu", "4j", 0, 0.3347, 0.5], ["O", "2c", 0.5, 0, 0.5], ["O", "4j", 0, 0.1703, 0.5]], "relaxed_in": "r²SCAN", "starting_structure": "a calculated one from the Materials Project"}, "values": {"binding_energy_from_the_valence_band_top_eV": 528.71, "binding_energy_shift_eV": -1.29, "initial_state_part_eV": -2.09, "screening_part_eV": 0.8, "binding_energy_from_the_valence_band_top_by_site_eV": {"O1": 528.71, "O2": 528.71}, "binding_energy_shift_by_site_eV": {"O1": -1.29, "O2": -1.29}, "initial_state_part_by_site_eV": {"O1": -2.34, "O2": -1.96}, "screening_part_by_site_eV": {"O1": 1.05, "O2": 0.68}, "counted_from": "the valence band's top", "reference_counted_from": "the Fermi level"}, "ground_state": {"method": "r²SCAN", "program": "our DFT code", "energy_above_hull_meV_per_atom": 8, "magnetic_order": "antiferromagnetic"}, "notes_on_the_results": {"notes": ["The remaining notes are on the crystal's structure and ground state.", "The crystal's relaxation began in space group Pmmn with 12 atoms in the primitive cell, and ended within 0.03 Å of the higher symmetry of space group Cmmm.", "Without a U, the gap in r²SCAN of a compound with moments on an open d shell can be several times too narrow."]}, "run_times": {"this_property": ["Our DFT code, PBEsol+U DFPT permittivity and Born charges with their ground state (24 atoms, 100 k-points, 400-point k-mesh for the field's response in a reduced basis, spin-polarised): 12 min on 32 vCPUs (AMD EPYC).", "pydefect, image-charge correction: 3 s on 4 vCPUs (AMD EPYC).", "Its runs, timed or not, include those on its reference."]}}